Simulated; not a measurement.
{"formula": "YScZr2Sb2", "space_group": "I4mm", "property": "a calculation that gave no result", "of": {"calculation": "the spins' linear response", "settings": {"transition": "Curie", "functional": "r2SCAN"}}, "method": {"name": "the spins' linear response, for the crystal as relaxed in r²SCAN", "program": "dft"}, "caution": "The crystal's structure or ground state is in some doubt; see the notes after the results.", "structure": {"cell": {"a": 4.227, "c": 16.346}, "sites": [["Y", "2a", 0, 0, 0], ["Sc", "2a", 0, 0, 0.3509], ["Zr", "4b", 0, 0.5, 0.1796], ["Sb", "2a", 0, 0, 0.5422], ["Sb", "2a", 0, 0, 0.814]], "relaxed_in": "r²SCAN", "starting_structure": "a calculated one from the Open Quantum Materials Database"}, "ground_state": {"method": "r²SCAN", "program": "dft", "energy_above_hull_meV_per_atom": 25, "magnetic_order": "ferromagnetic"}, "notes_on_the_results": {"notes": ["The calculation in r²SCAN gave no ordering temperature. In this calculation the moments die, so there is nothing to couple.", "The remaining notes are on the crystal's structure and ground state.", "DFT often gives a metal weak moments that the real one lacks, so this one's may not be real."]}, "run_times": {"this_calculation": ["r²SCAN single point (6 atoms, 100 k-points, spin-polarised, light settings): 13 s on 4 vCPUs (AMD EPYC)."]}}